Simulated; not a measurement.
{"formula": "Cs2V4O9", "space_group": "P4_2/m", "property": "lattice thermal conductivity", "of": {"temperature_K": 300}, "method": {"name": "the phonons' Boltzmann equation with three-phonon, four-phonon and isotope scattering but none by spins, and wave-like tunnelling between branches, on forces from r²SCAN+U", "program": "The DFT code, phono3py 4.13 and FourPhonon 1.3, with our own scripts for the force constants", "known_error": "In our test of r²SCAN near 300 K on 44 crystals that are bonded in three dimensions, it lay typically 13% above single crystals' measured values and 50% above polycrystals', and one in ten was off by a factor of 2. None of those was a metal or a magnet, or held hydrogen."}, "notes": ["The crystal is taken as perfectly ordered, and any mixing of its elements on one kind of site, as in a solid solution, would usually lower the conductivity, and greatly if their masses differ widely.", "The conductivity is a mean over directions, for the perfect lattice as it is at 0 K, whether or not that survives to this temperature.", "The force constants were fitted to the forces in 24 randomly displaced supercells, with Born charges found by perturbation theory with PBEsol+U, on the crystal as relaxed in that, with a U of 2.4 eV on V.", "The forces are those of the antiferromagnetic state that was calculated, at 0 K. Heat that the spins carry is left out, and so is their scattering of phonons. That scattering would lower the lattice's part, above all where the spins are disordered. In our test at 300 K, MnF₂, MnO and MnTe, and NiO and Fe₂O₃ with a U, came out at 0.7 to 1.4 times their measured conductivities, but Cr₂O₃ at 3.4 times.", "The strongest bonds set the cubic forces' share, which says little of a loosely held atom.", "The carriers' medians are weighted by the heat that each mode carries, and that of the free path needn't be the product of the other two. These medians follow whichever modes still carry the heat, so more scattering can raise them.", "The carriers' speed along a direction is only its part that way, and the figures that name no direction are of the mean.", "Branches are counted from the lowest at each wavevector.", "The phonons' mesh has 147 wavevectors, and a listed mode's share of the heat is that of all its equivalent wavevectors together. The modes nearest Γ also stand for the longer waves that the mesh misses, so their shares, and those of the lowest frequencies, depend on the mesh. The four-phonon rates are sampled at random, so the lifetime and share of a mode that is scattered mostly that way can be far off.", "Tunnelling between branches is in the conductivity, and is left out of the shares of the heat and of the medians.", "An element's sites are numbered in the order in which the structure lists them.", "The heat capacity and the diffusivity too are the vibrations' alone.", "Wavevectors q are in the reciprocal axes of the conventional cell.", "The remaining notes are on the crystal's structure and ground state.", "r²SCAN+U can choose the wrong magnetic order, or give one to a crystal that really has none.", "A U can give moments to a compound with one d electron that really has none, as it does the metal SrVO₃, and VO₂, whose ions really pair."], "caution": "The crystal's structure or ground state is in some doubt; see the notes after the results.", "structure": {"cell": {"a": 5.731, "c": 15.281}, "sites": [["Cs", "4j", 0.2516, 0.2707, 0], ["V", "8k", 0.1426, 0.2897, 0.2983], ["O", "2e", 0, 0, 0.25], ["O", "8k", 0.1849, 0.621, 0.2828], ["O", "8k", 0.2149, 0.2362, 0.3994]], "relaxed_in": "r²SCAN+U (U = 1 eV on V)", "starting_structure": "a calculated one from the Materials Project"}, "values": {"conductivity_W_per_m_K": 1.4, "conductivity_by_axis_W_per_m_K": {"a": 1.8, "b": 1.8, "c": 0.67}, "isotopically_pure_conductivity_W_per_m_K": 1.4, "conductivity_in_100_nm_grains_W_per_m_K": 1.3, "conductivity_by_axis_within_one_100_nm_grain_W_per_m_K": {"a": 1.6, "b": 1.6, "c": 0.59}, "frequency_below_which_heat_is_carried_in_100_nm_grains_cm-1": {"50%": 135, "90%": 512}, "percent_of_heat_by_the_lowest_three_branches_in_100_nm_grains": 25, "lattice_thermal_diffusivity_mm2_per_s": 0.76, "isochoric_heat_capacity_MJ_per_m3_K": 1.87, "heat_carriers": {"median_free_path_nm": 3.2, "median_speed_km_per_s": 1.8, "median_lifetime_ps": 2.3, "percent_of_heat_capacity_that_carries_half_the_heat": 5.9}, "heat_carriers_along_the_best_direction": {"median_speed_km_per_s": 1.4, "median_lifetime_ps": 1.7, "percent_of_heat_capacity_that_carries_half_the_heat": 4.0}, "heat_carriers_along_the_worst_direction": {"median_speed_km_per_s": 1.3, "median_lifetime_ps": 6.6, "percent_of_heat_capacity_that_carries_half_the_heat": 0.32}, "frequency_below_which_heat_is_carried_cm-1": {"50%": 72, "90%": 494}, "percent_of_heat_by_frequency_cm-1": {"0 to 100": 55, "100 to 200": 8, "200 to 300": 6, "300 to 400": 16, "400 to 500": 6, "500 to 600": 4, "over 600": 5}, "percent_of_heat_by_branch": {"1": 7, "2": 18, "3": 6, "4": 3, "5": 5, "6": 1, "7 to 90": 60}, "modes_that_carry_the_most_heat": [{"branch": 2, "at": "q = (1/7, 0, 0)", "equivalent_wavevectors": 4, "frequency_cm-1": 22, "speed_km_per_s": 2.8, "lifetime_ps": 37, "percent_of_heat": 10.9}, {"branch": 3, "at": "q = (1/7, 0, 0)", "equivalent_wavevectors": 4, "frequency_cm-1": 34, "speed_km_per_s": 3.1, "lifetime_ps": 9.9, "percent_of_heat": 3.5}, {"branch": 5, "at": "q = (0, 0, 1/3)", "equivalent_wavevectors": 2, "frequency_cm-1": 28, "speed_km_per_s": 3.7, "lifetime_ps": 14, "percent_of_heat": 3.2}, {"branch": 2, "at": "q = (1/7, 0, 1/3)", "equivalent_wavevectors": 8, "frequency_cm-1": 26, "speed_km_per_s": 2.1, "lifetime_ps": 9.8, "percent_of_heat": 2.7}, {"branch": 1, "at": "q = (1/7, 0, 1/3)", "equivalent_wavevectors": 8, "frequency_cm-1": 24, "speed_km_per_s": 1.9, "lifetime_ps": 9.6, "percent_of_heat": 2.2}, {"branch": 7, "at": "q = (1/7, 1/7, 0)", "equivalent_wavevectors": 4, "frequency_cm-1": 46, "speed_km_per_s": 2.0, "lifetime_ps": 8.6, "percent_of_heat": 1.1}, {"branch": 7, "at": "q = (1/7, 1/7, 1/3)", "equivalent_wavevectors": 8, "frequency_cm-1": 49, "speed_km_per_s": 1.8, "lifetime_ps": 5.4, "percent_of_heat": 1.0}, {"branch": 3, "at": "q = (1/7, 0, 1/3)", "equivalent_wavevectors": 8, "frequency_cm-1": 32, "speed_km_per_s": 2.2, "lifetime_ps": 5.0, "percent_of_heat": 1.0}], "heat_capacity_weighted_anharmonic_linewidth_percent_of_frequency": 3.1, "cubic_forces_at_classical_thermal_displacements_percent_of_harmonic": 16, "four_phonon_percent_of_heat_carrying_phonons_scattering": 19, "tunnelling_percent_of_conductivity": 18}, "ground_state": {"method": "r²SCAN+U", "program": "dft", "energy_above_hull_meV_per_atom": 0, "magnetic_order": "antiferromagnetic", "kind_of_order_is_decided_in_this_method": false}, "notes_on_the_results": {"notes": ["The conductivity would be 24% higher without four-phonon scattering, and unchanged in the relaxation-time approximation.", "Our own correction for the longest sound waves, which phono3py's mesh samples poorly, gives 10% of the conductivity.", "The grains' walls are taken to scatter every phonon. The conductivity in grains includes 0.26 W/(m K) of tunnelling, which was calculated again with the walls' scattering added to the modes' widths. The values by axis within one grain include tunnelling.", "Tunnelling isn't calculated again for the mean values without four-phonon scattering and with one isotope of each element, but is held at 0.26 W/(m K).", "By the fitted force constants, the lowest optical mode at Γ is 29 cm⁻¹, with 44% of its kinetic energy on V, 29% on O (15% on O2 and 10% on O3) and 27% on Cs; and the lowest mode of the waves that double the cell, at Z, is 16 cm⁻¹, moving the atoms mostly perpendicular to c, with 41% of its kinetic energy on Cs, 35% on V and 24% on O (12% on O2). Under 40 cm⁻¹ the fit can be off by tens of cm⁻¹, and can hide a weak instability. A mode can be low because its atoms are heavy, so these shares needn't show which atom is held most loosely.", "A separate calculation of its harmonic spectrum, by frozen waves, found no imaginary mode at its own wavevectors.", "The remaining notes are on the crystal's structure and ground state.", "The magnetic order is undecided, since the lowest states are too close to rank with confidence."]}, "run_times": {"this_property": ["Drawing of randomly displaced supercells: 6 s on 4 vCPUs (Intel Xeon).", "r²SCAN+U single point, 28 runs (spin-polarised): from 82 s (180 atoms, 2 k-points) to 8.5 min (300 atoms, 3 k-points) on 16 vCPUs (AMD EPYC), summing to 90 min.", "PBEsol+U single point, 2 runs (60 atoms, 8 k-points, spin-polarised): 23 to 33 s each on 4 vCPUs (AMD EPYC).", "PBEsol+U single point (60 atoms, 75 k-points, spin-polarised): 35 s on 16 vCPUs (AMD EPYC).", "PBEsol+U search for the lowest filling of the orbitals (60 atoms, 4 k-points, spin-polarised, light settings): 32 s on 4 vCPUs (AMD EPYC).", "PBEsol+U relaxation (60 atoms, 8 k-points, spin-polarised, 5 steps): 19 s on 16 vCPUs (AMD EPYC).", "PBEsol+U single point with band energies, 3 runs (60 atoms, 75 k-points, spin-polarised): from 49 s (bands at 18 k-points) to 2.0 min (bands at 53 k-points) on 16 vCPUs (AMD EPYC), summing to 4.7 min.", "PBEsol+U DFPT permittivity and Born charges with their ground state (60 atoms, 16 k-points, further k-points of its own for the field's response, spin-polarised): 88 s on 16 vCPUs (AMD EPYC).", "phono3py and FourPhonon, phonon Boltzmann transport with three-phonon scattering and randomly sampled four-phonon processes, after a fit of force constants to given forces (30 atoms, 147 three-phonon q-points): 5.5 min on 16 vCPUs (AMD EPYC).", "Together these used 28 vCPU-hours."]}}